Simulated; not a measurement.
{"series": "Binding of H₂PO₄⁻, to give Y(III) with n × phosphate, at a net charge of +3 − n", "what_changes": "the number of ligands, n", "about": "These values are gathered from the members' own records, and the series may have further members that aren't given here. A pair of members is compared in the methods that have both. The methods disagree on it if two put it in opposite orders, each by more than any stated margin, and it's otherwise too close to tell if one is within that margin. Signs are counted likewise. A percentage is null where the mean size is within the margin. Agreement between methods doesn't show that they're right.", "quantities": [{"quantity": "log₁₀ K of binding, with 12 outer waters", "methods_and_checks": ["Single points in def2-TZVPD and SMD water, with any CCSD(T) in a local approximation (DLPNO) and near its basis limit, on B3LYP-D4's structures and vibrations of the lowest forms that a learned potential proposed, at 25 °C. Any CCSD(T) has ωB97M-V's outer waters. All methods share their arrangements, which scatter by about 6 kJ/mol a solute, so small differences between members may be chance. Against 553 binding constants that were measured, or follow from measured constants, ωB97M-V's values with 12 outer waters were 2.5 powers of ten off on average (50% of their mean size), with a mean error of +1.8. The other methods' average misses were: PBE0-D3(BJ) 3.3, r²SCAN-D4 2.9, CCSD(T) 2.5 (on 131). Between like-charged cases that differ only in the ion or the ligand, the 2741 changes were off by 67% of their measured mean size, and 92% of the 1754 of a power of ten or more had the right sign. Within one oxidation state, the 2708 changes were off by 67% of their measured mean size, and 92% of the 1736 of a power of ten or more had the right sign. The check of ωB97M-V, whose marks were 2 powers of ten, 50% and 85%, was missed."], "members": [{"member": "n = 1", "note": "[Y(H₂O)₈]³⁺ + H₂PO₄⁻ ⇌ [Y(H₂PO₄)(H₂O)₇]²⁺ + H₂O.", "ωB97M-V": 2.6, "PBE0-D3(BJ)": 3.9, "r²SCAN-D4": 1.9}, {"member": "n = 2", "note": "[Y(H₂PO₄)(H₂O)₇]²⁺ + H₂PO₄⁻ ⇌ [Y(H₂PO₄)₂(H₂O)₆]⁺ + H₂O.", "ωB97M-V": 2.2, "PBE0-D3(BJ)": 2.2, "r²SCAN-D4": 2.1}], "agreement": {"margin": 0.5, "all methods": {"on_each_member's_sign": {"agree": 2, "disagree": 0}, "on_each_pair's_order": {"agree": 0, "disagree": 0, "too_close_to_tell": 1}}, "PBE0-D3(BJ) against ωB97M-V": {"on_each_member's_sign": {"agree": 2, "disagree": 0}, "on_each_pair's_order": {"agree": 0, "disagree": 0, "too_close_to_tell": 1}, "mean_difference": 0.65, "mean_absolute_difference_as_percent_of_the_mean_size": 27.1, "mean_absolute_difference_in_changes_between_members_as_percent_of_their_mean_size": null}, "r²SCAN-D4 against ωB97M-V": {"on_each_member's_sign": {"agree": 2, "disagree": 0}, "on_each_pair's_order": {"agree": 0, "disagree": 0, "too_close_to_tell": 1}, "mean_difference": -0.4, "mean_absolute_difference_as_percent_of_the_mean_size": 16.7, "mean_absolute_difference_in_changes_between_members_as_percent_of_their_mean_size": null}}}, {"quantity": "log₁₀ K of binding, with no outer waters", "methods_and_checks": ["Single points in def2-TZVPD and SMD water, with any CCSD(T) in a local approximation (DLPNO) and near its basis limit, on B3LYP-D4's structures and vibrations of the lowest forms that a learned potential proposed, at 25 °C. Each species' form was chosen by ωB97M-V, allowing for outer waters, and so needn't be its lowest without them, or in another method. Against 553 binding constants that were measured, or follow from measured constants, ωB97M-V's values with no outer waters were 9.3 powers of ten off on average (185% of their mean size), with a mean error of +9.3. The other methods' average misses were: PBE0-D3(BJ) 10.0, r²SCAN-D4 10.1, LC-ωPBE-D3(BJ) 10.4, CCSD(T) 9.1 (on 188). Between like-charged cases that differ only in the ion or the ligand, the 2741 changes were off by 121% of their measured mean size, and 93% of the 1754 of a power of ten or more had the right sign. Within one oxidation state, the 2708 changes were off by 120% of their measured mean size, and 93% of the 1736 of a power of ten or more had the right sign. The check of ωB97M-V, whose marks were 2 powers of ten, 50% and 85%, was missed."], "members": [{"member": "n = 1", "note": "[Y(H₂O)₈]³⁺ + H₂PO₄⁻ ⇌ [Y(H₂PO₄)(H₂O)₇]²⁺ + H₂O.", "ωB97M-V": 5.8, "PBE0-D3(BJ)": 6.2, "r²SCAN-D4": 6.2, "LC-ωPBE-D3(BJ)": 5.9}, {"member": "n = 2", "note": "[Y(H₂PO₄)(H₂O)₇]²⁺ + H₂PO₄⁻ ⇌ [Y(H₂PO₄)₂(H₂O)₆]⁺ + H₂O.", "ωB97M-V": 8.6, "PBE0-D3(BJ)": 9.3, "r²SCAN-D4": 9.3, "LC-ωPBE-D3(BJ)": 9.3}], "agreement": {"margin": 0.5, "all methods": {"on_each_member's_sign": {"agree": 2, "disagree": 0}, "on_each_pair's_order": {"agree": 1, "disagree": 0}}, "PBE0-D3(BJ) against ωB97M-V": {"on_each_member's_sign": {"agree": 2, "disagree": 0}, "on_each_pair's_order": {"agree": 1, "disagree": 0}, "mean_difference": 0.55, "mean_absolute_difference_as_percent_of_the_mean_size": 7.6, "mean_absolute_difference_in_changes_between_members_as_percent_of_their_mean_size": 10.7}, "r²SCAN-D4 against ωB97M-V": {"on_each_member's_sign": {"agree": 2, "disagree": 0}, "on_each_pair's_order": {"agree": 1, "disagree": 0}, "mean_difference": 0.55, "mean_absolute_difference_as_percent_of_the_mean_size": 7.6, "mean_absolute_difference_in_changes_between_members_as_percent_of_their_mean_size": 10.7}, "LC-ωPBE-D3(BJ) against ωB97M-V": {"on_each_member's_sign": {"agree": 2, "disagree": 0}, "on_each_pair's_order": {"agree": 1, "disagree": 0}, "mean_difference": 0.4, "mean_absolute_difference_as_percent_of_the_mean_size": 5.6, "mean_absolute_difference_in_changes_between_members_as_percent_of_their_mean_size": 21.4}}}, {"quantity": "the product's shortest bond from the centre to that ligand, in Å", "methods_and_checks": ["B3LYP-D4 in C-PCM water, with no outer waters. Each species' form was chosen by ωB97M-V, allowing for outer waters, and so needn't be its lowest without them, or in another method."], "members": [{"member": "n = 1", "note": "In [Y(H₂PO₄)(H₂O)₇]²⁺.", "B3LYP-D4": 2.289}, {"member": "n = 2", "note": "In [Y(H₂PO₄)₂(H₂O)₆]⁺.", "B3LYP-D4": 2.305}]}]}